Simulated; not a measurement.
{"formula": "CsGdZnTe3", "space_group": "Cmcm", "property": "relaxed structure and ground state", "method": {"name": "PBEsol", "program": "VASP 6.6.1", "in_general": "The crystal is relaxed with density functional theory in VASP, a plane-wave PAW code, using PBEsol, a GGA functional, with spin. DFT starts from a learned potential's guess (PET-MAD or PET-OMat) where that lies near the starting structure, and from the starting structure too where the guess goes far. A few collinear magnetic orders are tried wherever a moment survives, and the relaxation keeps the starting symmetry unless such an order lowers it. All this is at 0 K, for perfectly ordered crystals, without zero-point energy, spin–orbit coupling, a Hubbard U or long-range dispersion forces. VASP gives the energies, forces and stresses, and our own optimiser moves the atoms and the cell, with the stress corrected for the finite cutoff.", "caveats": ["Spin–orbit coupling, which is left out, may narrow this gap. In our tests on 257 tellurides, pooled over methods from PBE and r²SCAN to hybrids and G₀W₀, it took 0.2 eV off the gap in the median, and up to 0.6."]}, "structure": {"cell": {"a": 4.369, "b": 16.773, "c": 11.587}, "sites": [["Cs", "4c", 0, 0.2538, 0.25], ["Gd", "4a", 0, 0, 0], ["Zn", "4c", 0, 0.5366, 0.25], ["Te", "4c", 0, 0.939, 0.25], ["Te", "8f", 0, 0.3776, 0.5599]], "relaxed_in": "PBEsol", "starting_structure": "a measured one from the Crystallography Open Database", "before_relaxation": {"space_group": "Cmcm", "cell": {"a": 4.416, "b": 16.715, "c": 11.699}, "sites": [["Cs", "4c", 0, 0.2562, 0.25], ["Gd", "4a", 0, 0, 0], ["Zn", "4c", 0, 0.54, 0.25], ["Te", "4c", 0, 0.9411, 0.25], ["Te", "8f", 0, 0.3762, 0.5584]]}}, "values": {"volume_Å3_per_atom": 35.38, "density_g_per_cm3": 5.78, "formation_energy_eV_per_atom": -1.09, "band_gap_eV": 0.93, "least_direct_gap_eV": 0.95, "magnetic_order": "antiferromagnetic", "net_spin_moment_μB_per_formula_unit": 0.0, "largest_atomic_spin_moment_μB": 6.89}, "measured": ["Measured at 153 K: a = 4.416 Å, b = 16.715 Å and c = 11.699 Å (Yao et al., Inorganic Chemistry, 2004; COD 4312032). The relaxed volume is 1.7% smaller. In the measured cell, the relaxed fractional coordinates put every atom within 0.06 Å of its measured place."], "notes_on_the_results": {"notes": ["Relaxed CsGdZnTe₃: space group Cmcm, 12 atoms in the primitive cell, 35.38 Å³ per atom, 5.78 g/cm³", "Neighbours: Cs has 8 Te (2 at 3.80, 4 at 3.81 and 2 at 4.15 Å). Gd has 6 Te (2 at 3.07 and 4 at 3.08 Å) [GdTe₆ octahedron]. Zn has 4 Te (2 at 2.63 and 2 at 2.73 Å) [ZnTe₄ tetrahedron, angles 106 to 114°]. Te1 has 2 Zn at 2.73 Å (106° apart), 2 Gd at 3.07 Å and 2 Cs at 3.80 Å. Te2 has 1 Zn at 2.63 Å, 2 Gd at 3.08 Å and 3 Cs (2 at 3.81 and 1 at 4.15 Å). The shortest Gd–Zn distance is 3.68 Å.", "Formation energy: −1.090 eV per atom, from bcc Cs (space group Im-3m), hcp Gd (space group P6_3/mmc, antiferromagnetic in PBEsol, unlike the real metal), hcp Zn (space group P6_3/mmc) and trigonal Te (space group P3_121).", "Magnetism: antiferromagnetic, with no net moment. Spins are opposed in all of the Gd–Gd pairs at 4.37 Å and in all at 5.79 Å. The spins form alternating (112) layers, 3.4 Å apart. The pairs that Te bridges at over 140° are Gd–Te–Gd at 5.79 Å (141°), all opposed. The moments within atomic spheres, whose radii are about 0.4 of each atom's shortest bond and so grow with it, are Gd ±6.89 μB.", "This is the lowest state found from nine collinear starts. On the structure relaxed from parallel spins, rougher runs with fewer k-points give the states these energies in meV per Gd, by the share of Gd–Gd pairs that are opposed: this order (all at 4.37 Å, all at 5.79 Å and half at 8.67 Å), −7.1; all at 4.37 Å, half at 5.79 Å and half at 8.67 Å, −5.6; all at 4.37 Å, none at 5.79 Å and half at 8.67 Å, −4.9; none at 4.37 Å, all at 5.79 Å and all at 8.67 Å, −2.7; parallel, 0. With each relaxed and with the full k-points, this state lies 5.6 meV per Gd below parallel spins. The list leaves out further states, from −2.6 up.", "Band gap (PBEsol): 0.93 eV, indirect. The least direct gap is 0.95 eV. That is in the zone of the magnetic cell, which is twice as large as the crystal's primitive cell and folds its bands. Spin–orbit coupling, which is left out, may narrow this gap. In our tests on 257 tellurides, pooled over methods from PBE and r²SCAN to hybrids and G₀W₀, it took 0.2 eV off the gap in the median, and up to 0.6."]}, "run_times": {"this_calculation": ["VASP, PBEsol single point, 7 runs (12 atoms, spin-polarised): from 86 s (12 k-points, light settings) to 11 min (80 k-points) on 16 vCPUs, summing to 27 min.", "VASP, PBEsol single point, 7 runs (24 atoms, spin-polarised, light settings): from 3.1 min (15 k-points) to 7.0 min (12 k-points) on 32 vCPUs, summing to 36 min.", "The learned potential PET-OMat, finite-difference Hessian to precondition DFT's relaxation, 4 runs: from 8 s to 11 s (both of those: 12 atoms) on 4 vCPUs, summing to 39 s.", "VASP, PBEsol relaxation, 3 runs (12 atoms, spin-polarised): from 11 min (24 k-points, 4 steps) to 15 min (80 k-points, 3 steps) on 16 vCPUs (AMD EPYC), summing to 41 min.", "VASP, PBEsol relaxation (24 atoms, 40 k-points, spin-polarised, 4 steps): 42 min on 32 vCPUs (Intel Xeon).", "VASP, PBEsol single point with band energies (24 atoms, 40 k-points, bands at 122 k-points, spin-polarised): 69 min on 32 vCPUs (Intel Xeon).", "Together these used 97 vCPU-hours."]}}